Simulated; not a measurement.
{"formula": "NaRa4B3N6", "space_group": "Im-3m", "property": "Bader charges", "method": {"name": "r²SCAN, with Bader's analysis of the density", "program": "our DFT code", "known_error": "In our tests on over 100 crystals, our DFT code's and VASP's mean charges of an element differed by 0.01 e in the median, and by about 0.3 e at most, in perchlorates, where our DFT code's match a calculation with all the electrons."}, "notes": ["A Bader charge is not an oxidation state: in a salt it's usually smaller, and in an alloy it also counts how the atoms share the space.", "Our own script averages the atoms' charges, and gives any maximum of the density on a bond between two like atoms of a non-metal or metalloid to those atoms.", "The values leave out spin–orbit coupling.", "The remaining notes are on the crystal's structure and ground state.", "Nearly all the compounds of Ra from which the hull is built are copies of like elements' compounds, so a missing competing phase is likelier than usual.", "The gap in r²SCAN is typically 20 to 30% too narrow, by our tests.", "With spin–orbit coupling a gap in r²SCAN is usually too narrow, so it needn't be nearer the real one than the gap without."], "structure": {"cell": {"a": 8.112}, "sites": [["Na", "2a", 0, 0, 0], ["Ra", "8c", 0.25, 0.25, 0.25], ["B", "6b", 0, 0.5, 0.5], ["N", "12e", 0.3335, 0, 0]], "relaxed_in": "r²SCAN", "starting_structure": "a calculated one, made by putting other elements into a structure from the Materials Project or the Crystallography Open Database, with its cell estimated from like compounds, by learned potentials and a fit to DFT's volumes"}, "values": {"mean_charges_e": {"Na": 0.88, "Ra": 1.53, "B": 2.07, "N": -2.2}, "mean_basin_volumes_Å3": {"Na": 8.9, "Ra": 28.9, "B": 4.1, "N": 21.7}}, "ground_state": {"method": "r²SCAN", "program": "our DFT code", "energy_above_hull_meV_per_atom": 0, "magnetic_order": "none"}, "run_times": {"this_property": ["Our DFT code, r²SCAN single point with Bader charges (14 atoms, 6×6×6 k-mesh): 10 s on 4 vCPUs (AMD EPYC)."]}}